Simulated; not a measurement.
{"property": "core-level binding energies and their shifts (XPS)", "surface": "bare InP(110)", "species": "Sn(NMe2)4 (tetrakis(dimethylamido)tin), after a reaction on the surface. It is split into C6H18N3Sn (bonded to the surface's In) and C2H6N (bonded to the surface's P). Within the adsorbate 1 Sn–N bond opened.", "structure_from": "r²SCAN+rVV10 in our DFT code relaxed it, after a search with a learned potential. That search was for the whole adsorbate and met this product on the way, so other products may lie lower, and the barrier to it wasn't calculated. In that functional it lies at -2.45 eV from the clean slab and the free adsorbate.", "series": ["Core levels of the products of the adsorption of the compounds M(NMe2)4 on bare InP(110), changing the central atom M", "Core levels of the products of the adsorption of Sn(NMe2)4 on the bare (110) faces of zinc-blende semiconductors, changing the compound"], "slab": "The slab was cut from the bulk crystal, with 5 atomic layers and a bare, relaxed back. The lowest 2 are held. Here its cell has 30 In, 30 P, Sn, 8 C, 4 N and 24 H in all, on 1.47 nm², which makes 0.68 of the added species per nm².", "definition": "A binding energy is the energy that takes one electron out of that atom's core shell, with the other electrons relaxed and the nuclei held, as in the main line of an X-ray photoelectron spectrum (XPS). It counts from the clean face's vacuum level, with the substrate's own lines held where they are on the clean face, as spectra are aligned in practice. A measured spectrum counts from the sample's Fermi level, and so lies several eV lower, so it's the distances between the lines here, the substrate's included, that compare with one. A shift is this line less the other, so that a positive one is a higher binding energy. Its initial-state part is the change in the depth of the shell's Kohn–Sham level without a hole, and its final-state part is the rest, which is negative where the hole is better screened. Satellites, multiplets and vibrations are left out.", "method": "Plane-wave PAW DFT in VASP 6.6.1, in r²SCAN, HSE06 and PBEsol, all on that one structure, with a cutoff of 450 eV, real-space projectors, Gaussian smearing of 0.05 eV, a shifted 2×2 mesh, and the Coulomb kernel cut off across the vacuum. The PAW files are In_d, P_GW, Sn_d, C, N_GW and H. Each energy is the difference of two self-consistent total energies, with and without the hole (ΔSCF). The hole is spherical and has no spin, and the rest of the core is frozen. The runs have no spin. The electron leaves the slab. Our own classical correction turns the thin slab, with a hole in every cell, into a thick solid with one hole. It treats the hole as a charge in a layered dielectric (after Komsa and Pasquarello, Phys. Rev. Lett. 110, 095505, 2013), whose permittivity is the slab's own answer to a field in r²SCAN. With a hole the bands' fillings are held, with few or no empty bands, so VASP's warnings of too few bands and of their order are expected. The energy is minimised until a step gains under 3 meV, or for at most 16 steps (twice, if those still gain over 30), in PBEsol from the ground state's orbitals, and then in each other functional from the last one's. That aims at the state which grows out of the ground state, though where the hole pulls an empty level down, electrons can drift into it. HSE06 took one point of that mesh, plus r²SCAN's change from there to the whole mesh. Charges are Bader's, from critic2, and count the hole's own. They're only a rough guide to a shift, since a hole makes its atom's basin swell, and the border between two atoms of one element moves easily. So a species' gain of Bader electrons overstates what the hole draws from the slab, most of all where its atom is bonded to the surface. A bond here is a distance within about 0.4 Å of the sum of two covalent radii.", "scale": "The calculation gives only differences, so each functional is made to match one measured line of each element, which no shift depends on: Sn 3d5/2 at 484.9 eV from the Fermi level in white tin (as given by the X-Ray Data Booklet), with HSE06 made to match r²SCAN on SnMe4 gas instead; N 1s at 405.52 eV in NH3 gas (as given by Jana and Herbert, 2023); C 1s at 290.84 eV in CH4 gas (as given by Wang and Chong, 2025); In 3d5/2 at 443.9 eV from the Fermi level in indium (as given by the X-Ray Data Booklet), with HSE06 made to match r²SCAN on InMe3 gas instead; P 2p3/2 at 137.04 eV in PH3 gas (our estimate from the 136.87 eV of Perry et al., 1974, on a later calibration). ", "known_errors": "Our lab check was on bare and ended faces of Si, Ge, diamond and SiC, small organic molecules on Si and Ge, and bare III–V faces. r²SCAN missed 31 measured shifts between two lines of one element in one sample by 0.12 eV on average, or 25% of their mean size (HSE06 by 0.12 eV and PBEsol by 0.14 eV), and by 0.6 at most, and had the right sign in 24 of the 25 of 0.2 eV or more. It missed 6 distances between lines of unlike elements by 0.17 eV on average, or 0.06% (HSE06 by 0.16 eV and PBEsol by 0.24 eV), and by 0.3 at most. In a change of those from one species or surface to another it missed by 0.23 eV, or 25% of the changes' mean size. That met our own marks. It had no case like this one, with such a species on this sort of substrate, so these values' errors may be larger. The scale of Sn and In is set in a metallic crystal, and carries over to other materials less well. On such scales r²SCAN's binding energies of gases were off from measurements by -0.1 to +0.1 eV for Sn, -1.2 to -0.3 eV for Ti, -1.1 to -0.3 eV for Cr, +0.3 to +0.4 eV for Fe and +0.2 to +0.9 eV for Co (at most 0.3%), and no other element was tested. A distance between such a line and another element's has that error too, and shifts between like compounds should be surer. On the molecules by which we chose the PAW files, r²SCAN's shifts differed on average from those of all-electron PySCF, whose whole core relaxes, by 0.03 eV for Sn (1%; 5 molecules; 0.17 eV in the final-state part alone), 0.04 eV for N (1%; 8 molecules; 0.02 eV in the final-state part alone), 0.05 eV for C (1%; 10 molecules; 0.03 eV in the final-state part alone), 0.04 eV for In (2%; 3 molecules; 0.08 eV in the final-state part alone) and 0.25 eV for P (7%; 6 molecules; 0.10 eV in the final-state part alone). In tests on a few insulators and semiconductors, a line moved by 0.03 eV on average and 0.16 at most with the holes twice as far apart, at the same coverage (21 holes, in PBEsol); by 0.03 eV on average and 0.10 at most with a thicker slab (9 holes, in PBEsol); by 0.01 eV on average and 0.08 at most with a finer k-mesh (15 holes, in PBEsol); by 0.03 eV on average and 0.13 at most with a cutoff of 600 eV and exact projectors (9 holes, in r²SCAN). Between our thin slabs of one compound, the distance of the substrate's own lines from each other varies by up to about 0.4 eV (0.7 in SrTiO₃). No shift of a surface species from a free molecule was checked against measurements, and such a one also has the error of the face's vacuum level. The lines are for this coverage, and include the field of the species in the other cells. In three PBEsol tests outside metals, a quarter of the coverage moved a line by 0.14 to 0.37 eV, or 14 to 27% of the species' change to the vacuum level. A line also depends on its structure: bonds 0.02 Å shorter moved one molecule's Hf 4f by 0.22 eV.", "substrate": {"about": "Its own lines are of a hole on one atom near the clean slab's middle, which is only 4 Å under its outermost atoms, moved by their initial-state shifts to the mean of that element's atoms there.", "binding_energy_eV": {"In 3d5/2": {"r²SCAN": 449.21, "HSE06": 449.18, "PBEsol": 449.12}, "P 2p3/2": {"r²SCAN": 133.32, "HSE06": 133.34, "PBEsol": 133.51}}, "electronic_permittivity_in_the_slab's_middle_in_r²SCAN": 9.8, "change_of_the_vacuum_level_from_the_clean_face's_in_r²SCAN_eV": -0.5}, "lines": [{"line": "Sn 3d5/2", "atom": "Sn1", "which_is": "Sn in C6H18N3Sn, bonded to 3 N", "atoms_like_it_with_itself": 1, "bond_lengths_ang": {"N": [2.08, 2.36, 2.36]}, "height_over_the_clean_face's_outermost_heavy_atom_ang": 3.1, "binding_energy_eV": {"r²SCAN": 490.55, "HSE06": 490.59, "PBEsol": 490.39}, "shifts": [{"from": "free Sn(NMe2)4's Sn bonded to 4 N", "eV": {"r²SCAN": -0.93, "HSE06": -0.99, "PBEsol": -0.94}, "initial-state_part_in_r²SCAN_eV": 0.33, "final-state_part_in_r²SCAN_eV": -1.26}], "in_r²SCAN": {"bader_charge_without_and_with_the_hole_e": [1.17, 1.5], "species'_gain_of_bader_electrons_with_the_hole": 0.25, "correction_for_the_hole's_images_already_included_eV": 2.61}}, {"line": "N 1s", "atom": "N2", "which_is": "N in C2H6N, bonded to 2 C, and to P of the surface", "atoms_like_it_with_itself": 1, "bond_lengths_ang": {"C": [1.45, 1.45], "surface P": [1.73]}, "height_over_the_clean_face's_outermost_heavy_atom_ang": 1.1, "binding_energy_eV": {"r²SCAN": 403.78, "HSE06": 403.73, "PBEsol": 403.85}, "shifts": [{"from": "free Sn(NMe2)4's N bonded to 2 C and Sn", "eV": {"r²SCAN": 0.4, "HSE06": 0.29, "PBEsol": 0.31}, "initial-state_part_in_r²SCAN_eV": 1.91, "final-state_part_in_r²SCAN_eV": -1.51}], "in_r²SCAN": {"bader_charge_without_and_with_the_hole_e": [-1.51, -1.33], "species'_gain_of_bader_electrons_with_the_hole": 0.26, "correction_for_the_hole's_images_already_included_eV": 2.31}}, {"line": "C 1s", "atom": "C3", "which_is": "C in C2H6N, bonded to 3 H and N", "atoms_like_it_with_itself": 2, "bond_lengths_ang": {"H": [1.09, 1.1, 1.11], "N": [1.45]}, "height_over_the_clean_face's_outermost_heavy_atom_ang": 1.5, "binding_energy_eV": {"r²SCAN": 290.47, "HSE06": 290.45, "PBEsol": 290.37}, "shifts": [{"from": "free Sn(NMe2)4's C bonded to 3 H and N", "eV": {"r²SCAN": -0.49, "HSE06": -0.53, "PBEsol": -0.58}, "initial-state_part_in_r²SCAN_eV": 1.25, "final-state_part_in_r²SCAN_eV": -1.74}], "in_r²SCAN": {"bader_charge_without_and_with_the_hole_e": [0.39, -0.78], "species'_gain_of_bader_electrons_with_the_hole": 0.2, "correction_for_the_hole's_images_already_included_eV": 2.34}}, {"line": "N 1s", "atom": "N4", "which_is": "N in C6H18N3Sn, bonded to 2 C and Sn, and to In of the surface", "atoms_like_it_with_itself": 2, "bond_lengths_ang": {"C": [1.47, 1.48], "Sn": [2.36], "surface In": [2.23]}, "height_over_the_clean_face's_outermost_heavy_atom_ang": 1.9, "binding_energy_eV": {"r²SCAN": 402.97, "HSE06": 402.97, "PBEsol": 403.12}, "shifts": [{"from": "free Sn(NMe2)4's N bonded to 2 C and Sn", "eV": {"r²SCAN": -0.41, "HSE06": -0.47, "PBEsol": -0.42}, "initial-state_part_in_r²SCAN_eV": 1.42, "final-state_part_in_r²SCAN_eV": -1.83}], "in_r²SCAN": {"bader_charge_without_and_with_the_hole_e": [-1.22, -1.19], "species'_gain_of_bader_electrons_with_the_hole": 0.28, "correction_for_the_hole's_images_already_included_eV": 2.49}}, {"line": "N 1s", "atom": "N5", "which_is": "N in C6H18N3Sn, bonded to 2 C and Sn", "atoms_like_it_with_itself": 1, "bond_lengths_ang": {"C": [1.44, 1.45], "Sn": [2.08]}, "height_over_the_clean_face's_outermost_heavy_atom_ang": 4.3, "binding_energy_eV": {"r²SCAN": 402.23, "HSE06": 402.18, "PBEsol": 402.42}, "shifts": [{"from": "free Sn(NMe2)4's N bonded to 2 C and Sn", "eV": {"r²SCAN": -1.15, "HSE06": -1.26, "PBEsol": -1.13}, "initial-state_part_in_r²SCAN_eV": 0.04, "final-state_part_in_r²SCAN_eV": -1.19}], "in_r²SCAN": {"bader_charge_without_and_with_the_hole_e": [-1.29, -1.19], "species'_gain_of_bader_electrons_with_the_hole": 0.21, "correction_for_the_hole's_images_already_included_eV": 2.8}}, {"line": "C 1s", "atom": "C6", "which_is": "C in C6H18N3Sn, bonded to 3 H and N", "atoms_like_it_with_itself": 4, "bond_lengths_ang": {"H": [1.09, 1.1, 1.1], "N": [1.45]}, "height_over_the_clean_face's_outermost_heavy_atom_ang": 5.7, "binding_energy_eV": {"r²SCAN": 290.28, "HSE06": 290.24, "PBEsol": 290.27}, "shifts": [{"from": "free Sn(NMe2)4's C bonded to 3 H and N", "eV": {"r²SCAN": -0.69, "HSE06": -0.74, "PBEsol": -0.67}, "initial-state_part_in_r²SCAN_eV": 0.35, "final-state_part_in_r²SCAN_eV": -1.04}], "in_r²SCAN": {"bader_charge_without_and_with_the_hole_e": [0.4, -0.75], "species'_gain_of_bader_electrons_with_the_hole": 0.2, "range_of_the_like_atoms'_initial-state_shifts_from_this_one_eV": [-0.09, 0.16], "correction_for_the_hole's_images_already_included_eV": 3.0}}, {"line": "C 1s", "atom": "C7", "which_is": "C in C6H18N3Sn, bonded to 3 H and N", "atoms_like_it_with_itself": 2, "bond_lengths_ang": {"H": [1.09, 1.1, 1.1], "N": [1.48]}, "height_over_the_clean_face's_outermost_heavy_atom_ang": 2.7, "binding_energy_eV": {"r²SCAN": 290.31, "HSE06": 290.28, "PBEsol": 290.26}, "shifts": [{"from": "free Sn(NMe2)4's C bonded to 3 H and N", "eV": {"r²SCAN": -0.66, "HSE06": -0.7, "PBEsol": -0.69}, "initial-state_part_in_r²SCAN_eV": 0.88, "final-state_part_in_r²SCAN_eV": -1.54}], "in_r²SCAN": {"bader_charge_without_and_with_the_hole_e": [0.28, -0.82], "species'_gain_of_bader_electrons_with_the_hole": 0.19, "correction_for_the_hole's_images_already_included_eV": 2.55}}, {"line": "In 3d5/2", "atom": "In8", "which_is": "surface In bonded to 3 P, and to N of the species", "atoms_like_it_with_itself": 2, "bond_lengths_ang": {"P": [2.53, 2.58, 2.58], "species N": [2.23]}, "height_over_the_clean_face's_outermost_heavy_atom_ang": -0.2, "binding_energy_eV": {"r²SCAN": 449.2, "HSE06": 449.2, "PBEsol": 449.1}, "shifts": [{"from": "the substrate's own line", "eV": {"r²SCAN": -0.01, "HSE06": 0.02, "PBEsol": -0.02}, "initial-state_part_in_r²SCAN_eV": -0.2, "final-state_part_in_r²SCAN_eV": 0.19}], "in_r²SCAN": {"bader_charge_without_and_with_the_hole_e": [1.05, 1.21], "correction_for_the_hole's_images_already_included_eV": 2.24}}, {"line": "P 2p3/2", "atom": "P9", "which_is": "surface P bonded to 3 In, and to N of the species", "atoms_like_it_with_itself": 1, "bond_lengths_ang": {"In": [2.54, 2.58, 2.58], "species N": [1.73]}, "height_over_the_clean_face's_outermost_heavy_atom_ang": -0.3, "binding_energy_eV": {"r²SCAN": 134.46, "HSE06": 134.49, "PBEsol": 134.55}, "shifts": [{"from": "the substrate's own line", "eV": {"r²SCAN": 1.14, "HSE06": 1.14, "PBEsol": 1.04}, "initial-state_part_in_r²SCAN_eV": 0.74, "final-state_part_in_r²SCAN_eV": 0.4}], "in_r²SCAN": {"bader_charge_without_and_with_the_hole_e": [0.1, -0.12], "correction_for_the_hole's_images_already_included_eV": 2.21}}], "agreement_of_the_functionals": {"shifts_whose_sign_they_agree_on": 8, "shifts_whose_sign_they_disagree_on": 0, "other_shifts_within_0.1_eV_of_zero_in_one_or_more": 1, "their_mean_span": "0.08 eV, or 12% of the shifts' mean size"}, "clean_face's_top_atoms'_binding_energies_in_r²SCAN_eV": ["P bonded to 3 In, 0.0 Å deep: 133.15", "In bonded to 3 P, 0.7 Å deep: 449.51"], "structure": {"about": "In Å, with z along the outward normal. The atoms with lines are numbered, and the rest of the species and the slab's nearest atoms follow.", "cell_ang": [[12.486, 0.0, 0.0], [0.0, 11.772, 0.0], [0.0, 0.0, 25.0]], "atoms": ["Sn1 0.00 0.00 0.00", "N2 0.00 2.64 -1.99", "C3 -1.20 3.36 -1.61", "N4 -1.91 -0.55 -1.27", "N5 0.01 -1.76 1.12", "C6 0.00 -1.56 2.55", "C7 -2.92 0.07 -0.39", "In8 2.16 0.27 -3.33", "P9 0.00 1.67 -3.43", "C 1.19 3.38 -1.63", "H 1.20 3.53 -0.54", "H 1.20 4.38 -2.10", "H 2.10 2.86 -1.93", "H -2.10 2.82 -1.89", "H -1.24 4.36 -2.08", "H -1.20 3.51 -0.52", "C 2.23 -1.98 -1.31", "N 1.91 -0.54 -1.27", "C 2.92 0.09 -0.39", "H 1.50 -2.51 -1.92", "H 2.21 -2.40 -0.30", "H 3.22 -2.15 -1.73", "H 3.93 -0.09 -0.76", "H 2.77 1.17 -0.34", "H 2.85 -0.32 0.62", "C -2.20 -1.99 -1.31", "H -3.20 -2.18 -1.73", "H -1.47 -2.52 -1.93", "H -2.19 -2.42 -0.31", "H -3.93 -0.13 -0.76", "H -2.78 1.15 -0.33", "H -2.85 -0.35 0.62", "C 0.01 -3.16 0.79", "H 0.00 -0.50 2.80", "H 0.89 -2.01 3.03", "H -0.88 -2.02 3.03", "H 0.02 -3.33 -0.29", "H -0.87 -3.68 1.20", "H 0.90 -3.67 1.20", "In -2.17 0.27 -3.33", "P 4.21 1.76 -3.16", "In 0.00 3.05 -5.56", "P 2.07 -1.38 -5.30", "P 0.00 7.45 -3.20", "P -4.21 1.76 -3.16", "In 2.11 6.28 -3.85", "P -4.20 7.47 -3.17", "In -2.11 6.28 -3.85", "P 4.20 7.47 -3.17", "P 2.11 4.44 -5.54", "P -2.12 4.44 -5.54"]}, "run_times": ["the ground state of a slab in VASP, in PBEsol and then r²SCAN, with its answer to a field (97 atoms): 1,020 s on 16 vCPUs (AMD EPYC).", "the ground state of a slab in VASP, in PBEsol and then r²SCAN and then HSE06 (97 atoms): 2,537 s on 16 vCPUs (Intel Xeon).", "a core hole of a slab in VASP, in PBEsol and then r²SCAN, 9 runs (97 atoms): 441 to 704 s each on 16 vCPUs (AMD EPYC, Intel Xeon).", "a core hole of a slab in VASP, in PBEsol and then r²SCAN and then HSE06, 9 runs (97 atoms): 1,140 to 2,321 s each on 16 vCPUs (AMD EPYC, Intel Xeon)."]}